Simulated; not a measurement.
{"formula": "In3AlAs4", "space_group": "P-43m", "property": "doping limits", "method": {"name": "r²SCAN+rVV10 supercells of the charged native defects, at one k-point, corrected for their size, and set against HSE06's band edges, with the energies of some that come near setting a limit from a larger supercell of 96 atoms", "program": "VASP 6.6.1, with our DFT code for the band edges and the permittivity, and pydefect 0.10.1 for the correction", "known_error": "Where two crystals' limits differed by 0.75 eV or more, the one with the lower value had reached the higher measured carrier density in 26 of 26 p-type pairs, mostly against three oxides, and 36 of 47 n-type ones, and in wide gaps the limits can be too hopeful by 0.7 eV or more."}, "notes": ["A limit is the Fermi level at which the first of these native defects costs nothing, and says nothing of whether a dopant dissolves or is shallow."], "caution": "The crystal's structure or ground state is in some doubt; see the notes after the results.", "values": {"host_band_gap_eV": 1.03, "p_type_limit_above_valence_band_eV": -0.38, "n_type_limit_below_conduction_band_eV": -0.76, "growth_for_these_limits": "the best for each doping"}, "structure": {"cell": {"a": 5.972}, "sites": [["In", "3c", 0, 0.5, 0.5], ["Al", "1a", 0, 0, 0], ["As", "4e", 0.2391, 0.2391, 0.2391]], "relaxed_in": "r²SCAN+rVV10", "starting_structure": "an ordered model of a disordered alloy, made by putting other elements into a structure from the Materials Project or the Crystallography Open Database and relaxing it with the learned potential PET-OMat"}, "ground_state": {"method": "r²SCAN+rVV10", "program": "our DFT code", "energy_above_hull_meV_per_atom": 8, "magnetic_order": "none"}, "notes_on_the_results": {"notes": ["The limits are from vacancies of In, Al and As; interstitial In, Al and As; the antisites As on Al, As on In, Al on As, In on As and In on Al. Net charges are in brackets, with any spin. With its electrons paired, each is taken at its usual charges, or, if it has none, at growing charges of both signs, up to one that is too great for it, and beyond 4 only as far as its ions' full charges lead. Unpaired electrons are tried where one of those states has a level for them. A listed state needn't be the defect's stable one anywhere in the gap, and at a high charge may include carriers that the host traps beside it. The supercell has 48 atoms, and its images lie 10.3 Å apart. There, at one mean-value k-point, away from Γ, VASP relaxed 72 defect structures with PBEsol, and then, with r²SCAN+rVV10, each defect's best at each charge that it held. A relaxation stops, often at its first step in the second functional, once it is predicted to gain under 4 meV more in the first or 8 meV in the second, and that gain is counted. One that runs out of steps may have up to 50 meV left. The size correction (after Kumagai and Oba) uses a static permittivity of 13.6.", "Aligned by the mean electrostatic potential, HSE06's valence-band top lies 0.16 eV below r²SCAN+rVV10's, and its conduction-band bottom 0.13 eV above r²SCAN+rVV10's, whose gap is 0.74 eV with the supercell's settings. The chemical potentials are bounded by the crystal's competing phases, calculated in our DFT code with r²SCAN+rVV10 at 0 K. Any lower form of its own formula is ignored. These energies put the crystal 8 meV per atom above its competing phases of other formulas, which is within the functional's error, so it is taken as level with them, which narrows the chemical potentials' range or fixes them.", "With r²SCAN+rVV10, VASP also relaxed the defects that come within 0.2 eV of setting a limit in a larger supercell, of 96 atoms whose images lie 14.6 Å apart, and corrected them likewise. That changed their energies by −0.08 eV for interstitial Al (3+), +0.06 eV for As on In (2+), +0.01 eV for As on Al (2+), −0.09 eV for interstitial In (3+), −0.12 eV for the Al vacancy (3−) and −0.11 eV for the In vacancy (3−). The results include those changes, while the structures and the other defects' energies are the first cell's. The first cell alone gave a p-type limit of −0.39 eV and an n-type limit of −0.79 eV. In our tests, doubling the cell once more moved such defects' pinning levels by 0.03 eV on average, either way, and by 0.16 at most.", "p-type limit: −0.38 eV, counted from the valence-band top into the gap, and so inside the band. Only with the Fermi level there would interstitial Al (3+), As on Al (2+) and As on In (2+) cost nothing. This is with chemical potentials, counted from the elements at 0 K, of −0.54 eV for In, −1.04 eV for Al and −0.18 eV for As, in equilibrium with solid InAs from the Materials Project and solid InAlAs₂ from Alexandria.", "In that growth, with the Fermi level at the valence-band top, the formation energies, in the order in which the donors would pin it, are 1.14 eV for interstitial Al (3+), 0.76 eV for As on Al (2+), 0.76 eV for As on In (2+), 1.60 eV for interstitial In (3+), 2.30 eV for interstitial As (3+), 2.31 eV for the As vacancy (3+), 1.90 eV for interstitial Al (2+, spin 1/2), 2.11 eV for interstitial In (2+, spin 1/2), 1.09 eV for As on In (+, spin 1/2), 1.12 eV for As on Al (+, spin 1/2), 2.51 eV for the As vacancy (2+, spin 1/2), 2.54 eV for interstitial As (2+, spin 1/2), 2.28 eV for the As vacancy (+), 2.48 eV for interstitial In (+) and 2.75 eV for interstitial As (+). Where a defect costs more at a greater charge, by these energies it never takes that charge with the Fermi level in the gap. Interstitial Al (3+) has 4 As at 2.52 Å.", "n-type limit: −0.76 eV, counted from the conduction-band bottom into the gap, and so inside the band. Only with the Fermi level there would the Al vacancy (3−) cost nothing. This is with chemical potentials, counted from the elements at 0 K, of 0.00 eV for In, −0.50 eV for Al and −0.72 eV for As, in equilibrium with elemental In, solid InAs from the Materials Project and solid InAlAs₂ from Alexandria. The limit depends on how stable solid InAlAs₂ really is, for which only a predicted structure was used.", "In that growth, with the Fermi level at the conduction-band bottom, the formation energies, in the order in which the acceptors would pin it, are 2.27 eV for the Al vacancy (3−), 2.55 eV for the In vacancy (3−), 2.03 eV for In on As (2−), 3.24 eV for the As vacancy (3−), 4.40 eV for the As vacancy (4−, spin 1/2), 2.47 eV for Al on As (2−), 2.74 eV for the As vacancy (2−, spin 1/2), 2.92 eV for the Al vacancy (2−, spin 1/2), 2.92 eV for the In vacancy (2−, spin 1/2), 1.91 eV for In on As (−, spin 1/2), 5.97 eV for interstitial As (3−), 2.23 eV for the As vacancy (−), 2.53 eV for Al on As (−, spin 1/2), 5.32 eV for interstitial As (2−, spin 1/2) and 3.61 eV for interstitial As (−). Where a defect costs more at a greater charge, by these energies it never takes that charge with the Fermi level in the gap. Around the Al vacancy (3−), its 4 nearest As (at first 2.47 Å away) move about 0.3 Å inwards.", "In on Al (2−) and In on Al (−) are left out, since each doesn't hold that charge here, and gives electrons to the conduction band or to distant atoms. Whether a defect holds a charge was tested only in PBEsol or r²SCAN, so a state that is left out might be held with the Fermi level between r²SCAN's band edge and HSE06's. The n-type limit lies beyond r²SCAN's own band edge, so such a state could pin the Fermi level sooner. A hole or an electron in a wide orbital that is made of a band's own states is taken to move with that band's edge from r²SCAN to HSE06. The formation energies above include that change, which is 0.16 eV for the Al vacancy (2−, spin 1/2). Far inside a band, a charge state that wasn't calculated can form first. So may one that the defect doesn't hold at the band's edge. Such a limit can therefore be too hopeful, by up to about 1 eV.", "The remaining notes are on the crystal's structure and ground state.", "At its size, the gap in r²SCAN+rVV10 is typically 20 to 40% too narrow, by our tests, and can be under half the real one."]}, "run_times": {"this_property": ["Our DFT code, r²SCAN single point, 2 runs (8 atoms): 5 s (54 k-points) and 7 s (256 k-points) on 4 vCPUs (AMD EPYC).", "Our DFT code, r²SCAN single point with band energies, 3 runs (8 atoms): from 3 s (5×5×5 k-mesh, bands at 4 k-points) to 12 s (108 k-points, bands at 51 k-points) on 4 vCPUs (AMD EPYC), summing to 20 s.", "Our DFT code, HSE06 single point (8 atoms, 5×5×5 k-mesh): 27 s on 16 vCPUs (AMD EPYC).", "Our DFT code, r²SCAN DFPT Γ-point phonons, permittivity and Born charges with their ground state (8 atoms, 256 k-points, 256-point k-mesh for the density and further k-points of its own for the field's response): 51 s on 16 vCPUs (AMD EPYC).", "pydefect, finite-size charge corrections, 108 runs: 1 to 3 s each on 4 vCPUs, summing to 3.6 min.", "Its runs, timed or not, include those on the perfect crystal, and any on an element, but not those behind its hull of competing phases."]}}